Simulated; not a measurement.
{"formula": "BaZnOTe", "space_group": "P6_3mc", "property": "band gap under pressure", "method": {"name": "r²SCAN+rVV10, from cells of slightly less and more volume with the shape and atoms relaxed, at 0 K", "program": "dft", "known_error": "In our tests of r²SCAN on nine mostly stiff crystals without moments, the gap's dE/d ln V was on average 1.0 eV from the measured one and its dE/dP 7 meV per GPa, though a soft crystal's error per GPa can be many times that."}, "notes": ["The slopes leave out spin–orbit coupling, which can change them.", "The remaining notes are on the crystal's structure and ground state.", "The gap of an oxide of Zn, Cd, In or tetravalent Sn in r²SCAN+rVV10 is often half the real one.", "With spin–orbit coupling a gap in r²SCAN+rVV10 is usually too narrow, so it needn't be nearer the real one than the gap without."], "values": {"gap_slope_with_pressure_meV_per_GPa": 49.3, "gap_slope_with_log_volume_eV": -2.44, "least_direct_gap_slope_with_log_volume_eV": -2.44, "hydrostatic_bulk_modulus_GPa": 49.6}, "structure": {"cell": {"a": 4.306, "c": 12.624}, "sites": [["Ba", "2b", "1/3", "2/3", 0], ["Zn", "2b", "1/3", "2/3", 0.3008], ["O", "2b", "1/3", "2/3", 0.4503], ["Te", "2a", 0, 0, 0.2207]], "relaxed_in": "r²SCAN+rVV10", "starting_structure": "a calculated one from the Open Quantum Materials Database"}, "ground_state": {"method": "r²SCAN+rVV10", "program": "dft", "energy_above_hull_meV_per_atom": 48, "band_gap_eV": 2.38, "band_gap_with_spin_orbit_eV": 2.13, "magnetic_order": "none"}, "notes_on_the_results": {"notes": ["With 2% less and more volume (steps of 0.02 in ln V), and the shape and atoms relaxed, the pressure changes by +1.04 and −0.95 GPa, which is a bulk modulus of 49.6 GPa. Each 1% of volume changes a by 0.24% and c by 0.52%.", "The r²SCAN+rVV10 gap changes by +45 meV when squeezed and by −52 meV when stretched, so dE/d ln V is −2.44 eV and dE/dP is 49.3 meV per GPa.", "The gap stays direct, so the least direct gap has nearly the same slope.", "The remaining notes are on the crystal's structure and ground state.", "The crystal's relaxation began in space group Cmc2_1 with 8 atoms in the primitive cell, and ended within 0.03 Å of the higher symmetry of space group P6_3mc.", "Another structure of this formula, one from Alexandria in space group P6_3mc too but with its atoms arranged differently, lies 14 meV per atom below the crystal."]}, "run_times": {"this_property": ["r²SCAN+rVV10 relaxation in a fixed cell, 6 runs (8 atoms, 225 k-points): from 11 s (1 step) to 18 s (4 steps) on 16 vCPUs (AMD EPYC), summing to 89 s.", "r²SCAN+rVV10 single point with band energies, 3 runs (8 atoms): from 10 s (48 k-points, bands at 28 k-points) to 17 s (42 k-points, bands at 34 k-points) on 4 vCPUs (AMD EPYC), summing to 39 s.", "Together these used 26 vCPU-minutes."]}}